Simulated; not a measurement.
{"formula": "InSb", "space_group": "F-43m", "property": "the electronic and static permittivities, Born charges and optical vibrations at Γ", "method": {"name": "the dielectric response, starting from the crystal as relaxed in HSE06+D3", "program": "our DFT code", "run_in": "HSE06+D3", "as_run": ["Our DFT code calculated the response to a field and the vibrations at Γ by perturbation theory in HSE06+D3, for the relaxed crystal."], "by_quantity": ["birefringence: HSE06+D3, of the electrons alone, at long wavelengths; in size", "refractive index: HSE06+D3, of the electrons alone, at long wavelengths"], "in_general": "Perturbation theory gives the electronic permittivity and, except in most magnets, the Born charges. Where it can't take the ground state's functional, another stands in. Harmonic vibrations give the ions' part. Against measurements, r²SCAN's electronic permittivity was typically 5% off (HSE06's 2%), at worst 31% high or 66% low, and the top frequency 3%. Across 120 crystals, r²SCAN's static permittivity was typically 4% off below 20, and 21% above. Our DFT code gives the electrons' response and force constants. A repeat uses VASP. Our own scripts take slopes where runs give only forces or Berry phases, impose symmetry and sum rules, find the modes, and apply Gonze and Lee's formulas."}, "notes": ["Our DFT code calculated the response to a field and the vibrations at Γ by perturbation theory in HSE06+D3, for the relaxed crystal."], "values": {"electronic_permittivity": 13.07, "static_permittivity": 14.8, "refractive_index": 3.616, "birefringence": 0, "lowest_optical_vibration_at_Γ_in_cm⁻¹": 188, "highest_vibration_at_Γ_without_the_longitudinal_shift_in_cm⁻¹": 188, "highest_vibration_at_Γ_with_the_longitudinal_shift_in_cm⁻¹": 200}, "structure": {"cell": {"a": 6.446}, "sites": [["In", "4a", 0, 0, 0], ["Sb", "4c", 0.25, 0.25, 0.25]], "relaxed_in": "HSE06+D3", "starting_structure": "a measured one from the Crystallography Open Database"}, "notes_on_the_results": {"notes": ["Electronic permittivity ε∞, with the ions held: 13.07. Well below the gap and above the vibrations, the mean gives a refractive index of 3.616.", "Born charges in e, as means over directions: In +2.19, Sb −2.19.", "Static permittivity, with the ions free and the cell held: 14.8. The ions' part comes from the vibration at 188 cm⁻¹, whose kinetic energy is 51% In and 49% Sb.", "Optical vibrations at Γ, without the longitudinal shift, in cm⁻¹: 188* (×3). Those marked * are infrared-active. With the field that a long polar wave brings, the highest frequency in any direction is 200 cm⁻¹."]}, "run_times": {"this_calculation": ["Our DFT code, HSE06+D3 DFPT Γ-point phonons with their ground state (2 atoms, 8×8×8 k-mesh): 84 s on 32 vCPUs (Intel Xeon).", "Our DFT code, HSE06 single point (2 atoms, 5×5×5 k-mesh): 5 s on 16 vCPUs (Intel Xeon).", "Our DFT code, HSE06 DFPT permittivity and Born charges with their ground state (2 atoms, 5×5×5 k-mesh, 8×8×8 non-uniform k-mesh for the field's response in a reduced basis, 3×3×3 k-mesh for the exact exchange in that response): 53 s on 16 vCPUs (Intel Xeon).", "Together these used 60 vCPU-minutes."]}}